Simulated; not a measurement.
{"formula": "Sr6CaMn4O13", "space_group": "P2_1", "property": "orbital make-up of the electronic states", "method": {"name": "r²SCAN+U (U = 1.7 eV on Mn), with Löwdin's projections of the states", "program": "our DFT code", "known_error": "In our tests on eleven compounds of Cr to Ni, VASP's U, which acts on other orbitals than our DFT code's, gave the d states 1 to 9 points more of the valence edge, in one made the lowest empty state another band's, and moved the d states' centre up by up to 0.4 eV and the anion's p down by up to 0.6 in the five where those were compared, while another choice of orbitals often changes a share by 10 to 60% of itself."}, "notes": ["Our DFT code projects the states on free atoms' orbitals, made orthogonal by Löwdin's method, and our own script averages over energy, so counts and shares are approximate.", "A shell's centre is the mean energy of the middle 80% of its filled states, over all its element's atoms, and its marks are the means around their 10% and 90% points. Its count includes its share of the bonds, so a formally empty shell has one too.", "What a shell has below the lowest energy that is counted, as in the 2s bands of N, O and F, is left out, so its count can be short.", "Energies are from the valence-band top, and states are counted down to −12 eV. A shell may have gaps between its marks, so its centre is a mean and needn't be a level. Weight in a distant band can pull a mark far out, and the centre too.", "The U lowers the filled states of the shell that it acts on and raises the empty ones, so these figures depend on its size.", "The shares of the highest filled and the lowest empty state are means over any states that are degenerate with them. Those within 0.3 eV can differ, since a flatter band nearby can outweigh that state.", "The rest of the states lies in shells that aren't named, such as most elements' outer s, or in no orbital, as between the atoms. Most metals' empty p shells aren't projected on, so their neighbours' counts and shares take in part of that weight.", "The empty d shells of Sr and Ca are projected on for the shares, and not for the counts.", "The d shells of Sr and Ca are wide enough to take in part of the neighbours' states, so their weight in the filled states can be too high.", "The remaining notes are on the crystal's structure and ground state.", "In our tests on oxides, the gap in r²SCAN with a U missed measured ones by 0.5 eV on average, and was about as often too wide as too narrow.", "r²SCAN+U can choose the wrong magnetic order, or give one to a crystal that really has none."], "caution": "The crystal's structure or ground state is in some doubt; see the notes after the results.", "values": {"filled_shells": {"Mn 3d": {"electrons_per_atom": 5.0, "centre_eV": -3.37, "lower_mark_eV": -5.1, "upper_mark_eV": -0.7}, "O 2p": {"electrons_per_atom": 5.2, "centre_eV": -2.35, "lower_mark_eV": -4.4, "upper_mark_eV": -0.8}}, "shares_within_0.3_eV_of_the_valence_band_top_percent": {"O 2p": 62, "Mn 3d": 29, "Sr 4d": 4, "the rest": 5}, "shares_within_0.3_eV_of_the_conduction_band_bottom_percent": {"Mn 3d": 55, "O 2p": 30, "Sr 4d": 5, "the rest": 9}, "shares_of_the_highest_filled_state_percent": {"O 2p": 60, "Mn 3d": 31, "Sr 4d": 3, "the rest": 5}, "shares_of_the_lowest_empty_state_percent": {"Mn 3d": 55, "O 2p": 27, "Sr 4d": 5, "Ca 3d": 1, "the rest": 12}}, "structure": {"cell": {"a": 6.817, "b": 9.744, "c": 9.989, "beta": 93.94}, "sites": [["Sr", "2a", 0.002, 0, 0.2502], ["Sr", "2a", 0.1619, 0.8598, 0.551], ["Sr", "2a", 0.1642, 0.6413, 0.054], ["Sr", "2a", 0.3339, 0.988, 0.9127], ["Sr", "2a", 0.3369, 0.514, 0.4147], ["Sr", "2a", 0.4925, 0.6758, 0.786], ["Ca", "2a", 0.4946, 0.8207, 0.2912], ["Mn", "2a", 0.0738, 0.1683, 0.676], ["Mn", "2a", 0.078, 0.3346, 0.1726], ["Mn", "2a", 0.272, 0.3209, 0.9654], ["Mn", "2a", 0.2725, 0.1759, 0.4722], ["O", "2a", -0.0006, 0.0013, 0.7512], ["O", "2a", 0.0063, 0.1079, 0.4786], ["O", "2a", 0.0077, 0.3928, 0.9759], ["O", "2a", 0.1599, 0.7532, 0.795], ["O", "2a", 0.1694, 0.7483, 0.2952], ["O", "2a", 0.1758, 0.1713, 0.082], ["O", "2a", 0.1779, 0.3291, 0.585], ["O", "2a", 0.3416, 0.4087, 0.1638], ["O", "2a", 0.3408, 0.0967, 0.6698], ["O", "2a", 0.3525, 0.0229, 0.376], ["O", "2a", 0.3501, 0.4653, 0.8611], ["O", "2a", 0.4941, 0.7271, 0.0561], ["O", "2a", 0.4918, 0.769, 0.5452]], "relaxed_in": "r²SCAN+U (U = 1.7 eV on Mn)", "starting_structure": "a calculated one from the Materials Project"}, "ground_state": {"method": "r²SCAN+U", "program": "our DFT code", "energy_above_hull_meV_per_atom": 24, "magnetic_order": "antiferromagnetic"}, "notes_on_the_results": {"notes": ["The remaining notes are on the crystal's structure and ground state.", "The electrons with a U may settle in several states, and this is the lowest that a search found in this cell."]}, "run_times": {"this_property": ["Our DFT code, r²SCAN+U single point with density of states, 2 runs (48 atoms, 36 k-points, 288-point k-mesh for the density of states, spin-polarised): 23 min each on 16 vCPUs (AMD EPYC).", "Of these, the runs added for the analysis of the shells (methods run: r²SCAN+U) used 6.2 vCPU-hours.", "Of these, the runs added for the analysis of the band edges (methods run: r²SCAN+U) used 6.2 vCPU-hours.", "A calculation may also rest on runs that weren't added for it."]}}